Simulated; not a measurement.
{"formula": "Fe2ZrGa", "space_group": "Pmma", "property": "plasma frequency and Fermi velocity", "method": {"name": "r²SCAN", "program": "The DFT code and BoltzTraP2 26.3.1", "known_error": "In our tests on 28 metals, its plasma frequencies missed the measured ones by 13% in the median and were mostly too high, most of all in the magnets Fe and FeSn, at 1.7 and 2.6 times the measured."}, "notes": ["BoltzTraP2 interpolated the bands from 1000 irreducible k-points. The sums over the Fermi surface are at 300 K, without spin–orbit coupling. The plasma frequency is Drude's, unscreened. All electrons are taken to have one mean free path λ, which isn't calculated. Correlations that make electrons heavier are left out.", "These are the figures of the magnetic order that is given, and can change much with that order.", "The remaining notes are on the crystal's structure and ground state.", "r²SCAN puts the magnetic metals Cr, Fe and Co too low in energy beside many of their compounds, so one that has been made can seem unstable, most of all where that element is among its competing phases.", "r²SCAN can give a metal moments that are too large, or that the real one lacks, and can choose the wrong order."], "structure": {"cell": {"a": 4.793, "b": 3.951, "c": 6.434}, "sites": [["Fe", "2a", 0, 0, 0], ["Fe", "2f", 0.25, 0.5, 0.1145], ["Zr", "2f", 0.25, 0.5, 0.689], ["Ga", "2e", 0.25, 0, 0.3554]], "relaxed_in": "r²SCAN", "starting_structure": "a calculated one from the Alexandria database"}, "values": {"plasma_frequency_eV": 2.57, "rms_fermi_velocity_1e5_m_per_s": 2.69, "resistivity_times_mean_free_path_1e-16_ohm_m2": 22.2, "lowest_plasma_frequency_eV": 1.46, "highest_plasma_frequency_eV": 3.35, "resistivity_times_mean_free_path_along_best_axis_1e-16_ohm_m2": 13.7, "resistivity_times_mean_free_path_along_worst_axis_1e-16_ohm_m2": 57.7}, "ground_state": {"method": "r²SCAN", "program": "dft", "energy_above_hull_meV_per_atom": 107, "magnetic_order": "antiferromagnetic"}, "notes_on_the_results": {"notes": ["The plasma frequency is 3.35 eV along b, 2.53 along a and 1.46 along c, with a root mean square of 2.57. On their own k-mesh, these sums have 0.53 states per eV and atom at the Fermi level.", "The resistivity times λ is 13.7 × 10⁻¹⁶ Ω m² along b, 22.3 along a and 57.7 along c, with a harmonic mean of 22.2."]}, "run_times": {"this_property": ["r²SCAN single point with band energies, 9 runs (16 atoms, 378 k-points, spin-polarised): from 31 s (bands at 64 k-points) to 93 s (bands at 320 k-points) on 16 vCPUs (AMD EPYC), summing to 9.2 min.", "BoltzTraP2, band interpolation and Boltzmann transport, 4 runs (16 atoms): from 6 s (16 bands, 64 irreducible k-points) to 12 s (16 bands, 1,000 irreducible k-points) on 4 vCPUs (AMD EPYC), summing to 31 s.", "Together these used 2.5 vCPU-hours."]}}